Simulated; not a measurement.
{"formula": "ScVC2", "space_group": "P6_3/mmc", "property": "orbital make-up of the electronic states", "method": {"name": "r²SCAN, with Löwdin's projections of the states", "program": "our DFT code", "known_error": "In our tests on 61 crystals, our DFT code and VASP agreed within 0.05 eV on a centre and 1 point on a share nine times in ten, but another choice of orbitals often changes a share by 10 to 60% of itself, and typically moves a centre by 0.1 eV, or by 0.3 for an early metal's d and 0.7 for a metal's p."}, "notes": ["Our DFT code projects the states on free atoms' orbitals, made orthogonal by Löwdin's method, and our own script averages over energy, so counts and shares are approximate.", "A shell's centre is the mean energy of the middle 80% of its filled states, over all its element's atoms, and its marks are the means around their 10% and 90% points. Its count includes its share of the bonds, so a formally empty shell has one too.", "Energies are from the Fermi level, and states are counted down to −17 eV. A shell may have gaps between its marks, so its centre is a mean and needn't be a level. Weight in a distant band can pull a mark far out, and the centre too.", "Densities of states are of both spins, and are converged to about 5%, except beside narrow peaks and in dips. Those at the Fermi level are averaged over about 0.1 eV, so beside a steep edge they take in its tail.", "The rest of the states lies in shells that aren't named, such as most elements' outer s, or in no orbital, as between the atoms. Most metals' empty p shells aren't projected on, so their neighbours' counts and shares take in part of that weight.", "The d shell of Sc is wide enough to take in part of the neighbours' states, so its weight in the filled states and at the Fermi level can be too high."], "structure": {"cell": {"a": 3.277, "c": 9.119}, "sites": [["Sc", "2a", 0, 0, 0], ["V", "2c", "1/3", "2/3", 0.25], ["C", "4f", "1/3", "2/3", 0.6626]], "relaxed_in": "r²SCAN", "starting_structure": "a calculated one from the Alexandria database"}, "values": {"filled_shells": {"Sc 3d": {"electrons_per_atom": 1.9, "centre_eV": -3.17, "lower_mark_eV": -8.3, "upper_mark_eV": -0.6}, "V 3d": {"electrons_per_atom": 3.8, "centre_eV": -3.16, "lower_mark_eV": -8.1, "upper_mark_eV": -0.6}, "C 2p": {"electrons_per_atom": 3.3, "centre_eV": -4.8, "lower_mark_eV": -9.0, "upper_mark_eV": -2.4}}, "states_at_the_fermi_level_per_eV_per_atom": 0.32, "mean_states_per_eV_per_atom_in_ranges_from_the_fermi_level": {"−1.5 to 0 eV": 0.29, "−0.3 to 0 eV": 0.28, "0 to 0.3 eV": 0.38, "0 to 1.5 eV": 0.55}, "shares_at_the_fermi_level_percent": {"V 3d": 63, "Sc 3d": 25, "C 2p": 9, "the rest": 3}, "states_at_the_fermi_level_per_eV_per_atom_of_its_element": {"Sc 3d": 0.32, "V 3d": 0.82, "C 2p": 0.058}}, "ground_state": {"method": "r²SCAN", "program": "our DFT code", "energy_above_hull_meV_per_atom": 0, "magnetic_order": "none"}, "notes_on_the_results": {"notes": ["Within 1.5 eV of the Fermi level the density of states, per eV and atom and averaged over about 0.1 eV, is highest (0.77) at +1.15 eV. Within 1.5 eV of the Fermi level it is lowest (0.24) at −0.35 eV."]}, "run_times": {"this_property": ["Our DFT code, r²SCAN single point with density of states (8 atoms, 576 k-points, 4,232-point k-mesh for the density of states): 25 s on 4 vCPUs (AMD EPYC)."]}}